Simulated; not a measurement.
{"formula": "BaBi6O4(AsO4)4", "space_group": "P-1", "property": "refractive index and optical absorption", "method": {"name": "r²SCAN with spin–orbit coupling, by independent particles, with the shift that would give HSE06's gap without the coupling, and without excitons, local fields or phonons", "program": "dft", "known_error": "In our tests it missed 15 measured gaps of compounds of Tl, Pb or Bi by 0.4 eV on average, mostly too low, and eight refractive indices were 4% too high."}, "notes": ["Each transition is smeared by 0.1 eV, which limits how well an onset is placed.", "The remaining notes are on the crystal's structure and ground state.", "With spin–orbit coupling a gap in r²SCAN is usually too narrow, so it needn't be nearer the real one than the gap without."], "caution": "The crystal's structure or ground state is in some doubt; see the notes after the results.", "structure": {"cell": {"a": 7.19, "b": 7.91, "c": 9.37, "alpha": 107.18, "beta": 93.46, "gamma": 111.48}, "sites": [["Ba", "1a", 0, 0, 0], ["Bi", "2i", 0.2032, 0.708, 0.6699], ["Bi", "2i", 0.3324, 0.1178, 0.5131], ["Bi", "2i", 0.4393, 0.7959, 0.0802], ["As", "2i", 0.0453, 0.2752, 0.7547], ["As", "2i", 0.3554, 0.4075, 0.2647], ["O", "2i", 0.0583, 0.7961, 0.4318], ["O", "2i", 0.1273, 0.2669, 0.2885], ["O", "2i", 0.135, 0.8212, 0.1513], ["O", "2i", 0.157, 0.5188, 0.8312], ["O", "2i", 0.2149, 0.1702, 0.7555], ["O", "2i", 0.3348, 0.9061, 0.8969], ["O", "2i", 0.3606, 0.3246, 0.0773], ["O", "2i", 0.3849, 0.6408, 0.3164], ["O", "2i", 0.4455, 0.9693, 0.6326], ["O", "2i", 0.4608, 0.6149, 0.6299]], "relaxed_in": "r²SCAN", "starting_structure": "a guess, made by putting other elements into another crystal's structure, and relaxing or resizing it with learned potentials"}, "values": {"refractive_index_at_long_wavelengths": 2.1, "electronic_permittivity": 4.41, "refractive_index_at_589_nm": 2.17, "refractive_index_at_589_nm_by_polarisation": {"at 23° from b": 2.14, "at 56° from c": 2.17, "at 42° from a": 2.2}, "birefringence_at_long_wavelengths": 0.054, "birefringence_at_589_nm": 0.063, "abbe_number": 22, "onset_of_direct_absorption_at_1_per_μm_eV": 4.22, "onset_above_band_gap_eV": 0.03, "onset_of_direct_absorption_at_10_per_μm_eV": 4.44, "direct_absorption_at_589_nm_per_μm": 0, "efficiency_of_an_ideal_solar_cell_0.5_μm_thick_by_direct_absorption_percent": 0.0}, "ground_state": {"method": "r²SCAN", "program": "dft", "energy_above_hull_meV_per_atom": 0, "magnetic_order": "none"}, "notes_on_the_results": {"notes": ["Every transition is moved up by 0.81 eV, which without the coupling would make the least direct gap 4.71 eV, as in HSE06. The coupling narrows r²SCAN's least direct gap by 0.50 eV, to 3.41 eV, which the shift makes 4.21 eV. It narrows r²SCAN's band gap by 0.50 eV, and the same change turns the 4.69 eV in HSE06 into 4.18 eV.", "The polarisations' onsets lie close together: their spread, from where one reaches 1 per μm to where all do, is 0.04 eV.", "Up to 11 eV, the mean ε₂, smoothed by 0.1 eV, has a peak of 5.2 at 5.7 eV.", "Without the coupling, by the same functional and shift, absorption would reach 1 per μm at 4.75 eV, which is 0.06 eV above its band gap of 4.69 eV; the spread between polarisations would be 0.09 eV; the index at 589 nm would be 2.12; the Abbe number would be 27.6; a film's efficiency would be 0.0%.", "The remaining notes are on the crystal's structure and ground state.", "The ground state's band edges weren't searched for again with spin–orbit coupling, so its gap with that may be too wide.", "Without spin–orbit coupling, a wide gap in r²SCAN of an oxide of Bi is typically within about 10% of the measured edge of absorption."]}, "run_times": {"this_property": ["r²SCAN single point (31 atoms, 24 k-points): 10 s on 16 vCPUs (AMD EPYC).", "HSE06 single point with band energies (31 atoms, 18 k-points, bands at 9 k-points): 54 s on 16 vCPUs (AMD EPYC).", "r²SCAN+SOC single point with band energies (31 atoms, 24 k-points, with a search for the band edges over many further k-points): 35 s on 16 vCPUs (AMD EPYC).", "r²SCAN+SOC single point with independent-particle optics (31 atoms, 24 k-points, 192-point k-mesh for the optics, 484 bands): 10 min on 16 vCPUs (AMD EPYC).", "r²SCAN single point with independent-particle optics, 2 runs (31 atoms, 242 bands): 61 s (48 k-points, k·p interpolation between the k-points) and 70 s (24 k-points, 192-point k-mesh for the optics) on 16 vCPUs (AMD EPYC).", "Together these used 3.7 vCPU-hours."]}}